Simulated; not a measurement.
{"formula": "PbCdOCl2", "space_group": "P2_1/c", "property": "dielectric response", "method": {"name": "r²SCAN perturbation theory, at 0 K", "program": "dft", "known_error": "In our tests of r²SCAN on salts of Pb or Bi, without spin–orbit coupling, the static permittivity was typically 17% from the measured one and up to 68% (12 crystals), and no electronic permittivity under 10 was compared with a measurement."}, "notes": ["The indices and the reflectance, at normal incidence, hold well below the gap and above the vibrations, and the polarisability is by Clausius and Mossotti's relation. A single permittivity is a mean over directions, and the single index and the reflectance follow from the mean electronic permittivity. The principal indices are listed lowest first, and the birefringence is their spread.", "Tensors have x along a and y in the plane of a and b, and a Born tensor is that of the atom at its site's listed position, with a row for each direction of the field. An element's sites are numbered in the structure's order.", "The listed frequencies are harmonic, at Γ and transverse, with each degenerate set given once. Stability away from Γ wasn't calculated.", "The remaining notes are on the crystal's structure and ground state.", "The gap in r²SCAN is typically 20 to 30% too narrow, by our tests.", "With spin–orbit coupling a gap in r²SCAN is usually too narrow, so it needn't be nearer the real one than the gap without."], "values": {"static_permittivity": 13.5, "electronic_permittivity": 4.04, "ionic_permittivity": 9.45, "refractive_index": 2.01, "principal_refractive_indices": [1.999, 2.006, 2.027], "birefringence": 0.028, "reflectance_below_the_gap": 0.113, "electronic_polarisability_Å3_per_formula_unit": 13.8, "static_permittivity_tensor": [[12.7, 0, -2.0], [0, 11.2, 0], [-2.0, 0, 16.6]], "electronic_permittivity_tensor": [[4.07, 0, -0.04], [0, 4.0, 0], [-0.04, 0, 4.06]], "born_charges_e": [{"site": "Pb", "mean": 2.93, "tensor": [[2.75, -0.05, -0.01], [0.06, 2.78, -0.04], [-0.09, -0.03, 3.25]]}, {"site": "Cd", "mean": 2.39, "tensor": [[2.46, 0.32, -0.07], [0.09, 2.35, 0.16], [-0.01, 0.12, 2.35]]}, {"site": "O", "mean": -2.37, "tensor": [[-1.94, 0.02, 0.01], [-0.07, -2.1, -0.46], [0.09, -0.91, -3.07]]}, {"site": "Cl1", "mean": -1.49, "tensor": [[-1.92, 0.55, 0.13], [0.56, -1.35, 0.01], [0.09, 0.06, -1.21]]}, {"site": "Cl2", "mean": -1.46, "tensor": [[-1.36, -0.1, -0.05], [-0.19, -1.69, -0.18], [-0.09, -0.12, -1.33]]}], "infrared_active_frequencies_cm-1": [33, 62, 64, 65, 68, 75, 82, 84, 95, 103, 111, 124, 132, 134, 143, 155, 158, 183, 218, 230, 234, 328, 341, 355, 408, 422, 504], "permittivity_that_each_adds": [0.0, 3.01, 0.27, 0.14, 0.25, 0.59, 0.63, 0.0, 0.8, 0.56, 0.1, 0.0, 0.35, 0.23, 0.17, 0.12, 0.03, 0.51, 0.13, 0.4, 0.0, 0.02, 0.04, 0.7, 0.2, 0.2, 0.0], "other_optical_frequencies_cm-1": [25, 27, 38, 59, 69, 69, 73, 77, 78, 88, 98, 103, 113, 118, 129, 130, 140, 159, 161, 170, 208, 209, 229, 235, 332, 343, 356, 408, 456, 500], "highest_polar_longitudinal_frequency_cm-1": 505}, "structure": {"cell": {"a": 6.37, "b": 12.135, "c": 5.972, "beta": 95.63}, "sites": [["Pb", "4e", 0.1719, 0.1444, 0.3228], ["Cd", "4e", 0.4676, 0.6514, 0.6263], ["O", "4e", 0.3518, 0.2456, 0.5933], ["Cl", "4e", 0.0892, 0.6565, 0.7091], ["Cl", "4e", 0.3792, 0.5389, 0.2353]], "relaxed_in": "r²SCAN", "starting_structure": "a calculated one from the Open Quantum Materials Database"}, "ground_state": {"method": "r²SCAN", "program": "dft", "energy_above_hull_meV_per_atom": 1, "magnetic_order": "none"}, "notes_on_the_results": {"notes": ["Of the 9.45 that the ions add to the mean permittivity, 3.01 comes from the vibration at 62 cm⁻¹ (kinetic energy 61% Cl and 32% Pb) and 0.80 from that at 95 cm⁻¹ (77% Cl, 12% Pb and 10% Cd). The polar vibrations' mean frequency, weighted by what each adds and taken over inverse squares, is 83 cm⁻¹.", "The lowest optical vibration's kinetic energy is 68% Pb and 23% Cd, and the highest one's 98% O.", "The structure's symmetry forbids piezoelectricity."]}, "run_times": {"this_property": ["r²SCAN DFPT Γ-point phonons, permittivity and Born charges with their ground state (20 atoms, 24 k-points, further k-points of its own for the field's response): 65 s on 16 vCPUs (AMD EPYC)."]}}